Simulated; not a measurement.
{"formula": "SrErCuTe3", "space_group": "Cmcm", "property": "Bader charges", "method": {"name": "r²SCAN+rVV10, with Bader's analysis of the density", "program": "our DFT code", "known_error": "In our tests on ten compounds of lanthanides with 4f in the core, our DFT code's charge on the lanthanide was 0.03 to 0.08 e higher than VASP's, and no other element's differed by more."}, "notes": ["A Bader charge is not an oxidation state: in a salt it's usually smaller, and in an alloy it also counts how the atoms share the space.", "Our own script averages the atoms' charges, and gives any maximum of the density on a bond between two like atoms of a non-metal or metalloid to those atoms.", "The values leave out spin–orbit coupling.", "The remaining notes are on the crystal's structure and ground state.", "Er is calculated as trivalent, with its 4f electrons held in the core, so their moment and levels are left out. Its PAW file is pslibrary's, regenerated with an added f projector that was set by agreement with VASP.", "r²SCAN+rVV10 puts Cu's and Ag's filled d levels too high, so such a compound's gap is typically 0.6 to 1.1 eV too narrow, and can close.", "With spin–orbit coupling a gap in r²SCAN+rVV10 is usually too narrow, so it needn't be nearer the real one than the gap without.", "The ground state's values with spin–orbit coupling are our DFT code's without it, plus the changes that VASP finds in r²SCAN, since our DFT code can't add it with our PAW files that hold 4f electrons in the core."], "caution": "The crystal's structure or ground state is in some doubt; see the notes after the results.", "values": {"mean_charges_e": {"Sr": 1.49, "Er": 1.78, "Cu": 0.14, "Te": -1.14}, "mean_basin_volumes_Å3": {"Sr": 20.3, "Er": 16.4, "Cu": 16.0, "Te": 40.3}}, "structure": {"cell": {"a": 4.303, "b": 14.402, "c": 11.202}, "sites": [["Sr", "4c", 0, 0.2455, 0.25], ["Er", "4a", 0, 0, 0], ["Cu", "4c", 0, 0.5298, 0.25], ["Te", "4c", 0, 0.9218, 0.25], ["Te", "8f", 0, 0.3597, 0.5636]], "relaxed_in": "r²SCAN+rVV10", "starting_structure": "a calculated one, made by putting other elements into a structure from the Materials Project or the Crystallography Open Database and relaxing it with the learned potential PET-OMat"}, "ground_state": {"method": "r²SCAN+rVV10", "program": "our DFT code", "energy_above_hull_meV_per_atom": 0, "magnetic_order_without_4f_moments": "none"}, "notes_on_the_results": {"notes": ["The remaining notes are on the crystal's structure and ground state.", "The ground state's band edges weren't searched for again with spin–orbit coupling, so its gap with that may be too wide."]}, "run_times": {"this_property": ["Our DFT code, r²SCAN+rVV10 single point with Bader charges (12 atoms, 108 k-points): 43 s on 4 vCPUs (Intel Xeon)."]}}